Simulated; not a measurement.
{"formula": "C13H16ClN3O2S", "space_group": "P-1", "property": "effective masses", "method": {"name": "r²SCAN+rVV10 without spin–orbit coupling or phonons, as the bare bands' conductivity masses, averaged over each edge's carriers at 300 K", "program": "The DFT code and BoltzTraP2 26.3.1"}, "notes": ["A carrier's mass is the harmonic mean over directions.", "The distance to the next band is the least at one k-point, among the states within 0.1 eV of the edge.", "A density-of-states mass gives the effective density of states at 300 K, and can lie under the conductivity mass where a band isn't parabolic.", "Coordinates of k are in the reciprocal axes of the conventional cell.", "The remaining notes are on the crystal's structure and ground state.", "In a crystal of molecules, the gap in r²SCAN+rVV10 was typically 35 to 45% narrower than by G₀W₀ in our tests."], "structure": {"cell": {"a": 4.781, "b": 9.366, "c": 15.768, "alpha": 79.22, "beta": 85.88, "gamma": 84.5}, "sites": [["C", "2i", 0.0628, 0.0245, 0.1717], ["C", "2i", 0.0728, 0.8733, 0.7015], ["C", "2i", 0.1042, 0.0308, 0.2571], ["C", "2i", 0.1256, 0.3058, 0.7198], ["C", "2i", 0.1537, 0.8907, 0.8726], ["C", "2i", 0.2257, 0.4545, 0.6965], ["C", "2i", 0.3243, 0.3367, 0.9774], ["C", "2i", 0.2877, 0.785, 0.7452], ["C", "2i", 0.304, 0.6354, 0.5684], ["C", "2i", 0.3284, 0.7964, 0.8304], ["C", "2i", 0.3802, 0.5205, 0.7435], ["C", "2i", 0.4673, 0.4602, 0.8321], ["C", "2i", 0.4734, 0.6702, 0.7059], ["H", "2i", 0.042, 0.8702, 0.6344], ["H", "2i", 0.0437, 0.4726, 0.5791], ["H", "2i", 0.0678, 0.411, 0.8705], ["H", "2i", 0.1042, 0.6878, 0.2729], ["H", "2i", 0.19, 0.3939, 0.0215], ["H", "2i", 0.0771, 0.1301, 0.5202], ["H", "2i", 0.1908, 0.2457, 0.6676], ["H", "2i", 0.2095, 0.246, 0.7796], ["H", "2i", 0.1861, 0.9001, 0.9385], ["H", "2i", 0.2717, 0.9621, 0.291], ["H", "2i", 0.3931, 0.0942, 0.5378], ["H", "2i", 0.2854, 0.2211, 0.9921], ["H", "2i", 0.3103, 0.3265, 0.2764], ["H", "2i", 0.5432, 0.348, 0.9876], ["H", "2i", 0.4131, 0.223, 0.4226], ["H", "2i", 0.501, 0.7309, 0.8634], ["O", "2i", 0.2507, 0.0799, 0.5001], ["O", "2i", 0.2918, 0.5257, 0.1474], ["N", "2i", 0.1597, 0.5255, 0.6136], ["N", "2i", 0.2707, 0.3982, 0.8883], ["N", "2i", 0.4742, 0.6953, 0.612], ["S", "2i", 0.2708, 0.6888, 0.4602], ["Cl", "2i", 0.2818, 0.9064, 0.1184]], "relaxed_in": "r²SCAN+rVV10", "starting_structure": "a measured one from the Crystallography Open Database"}, "values": {"electron_mass_mₑ": 11, "electron_masses_by_direction_mₑ": {"at 13° from c": 5.1, "at 16° from the normal to the bc plane": 19, "at 5° from the normal to the ac plane": 29}, "electron_density_of_states_mass_mₑ": 9.4, "effective_density_of_conduction_states_at_300_K_per_cm3": 7.2e+20, "conduction_bottom_at": "zone-boundary point k = (0, 0.5, 0.5)", "distance_to_the_next_conduction_band_eV": 0.01, "hole_mass_mₑ": 6.2, "hole_masses_by_direction_mₑ": {"at 7° from a": 2.9, "at 17° from [1−1−1]": 12, "at 12° from [01−1]": 16}, "hole_density_of_states_mass_mₑ": 4.3, "effective_density_of_valence_states_at_300_K_per_cm3": 2.2e+20, "valence_top_at": "zone-boundary point k = (0.5, 0, 0)", "distance_to_the_next_valence_band_eV": 0.04}, "ground_state": {"method": "r²SCAN+rVV10", "program": "dft", "energy_above_hull_meV_per_atom": 197, "magnetic_order": "none"}, "notes_on_the_results": {"notes": ["The remaining notes are on the crystal's structure and ground state.", "Its volume ends 7% smaller than in the measured structure from which it began. The calculation leaves out thermal and zero-point expansion."], "on_the_method": {"known_error": "We have no test on crystals of molecules or on bands as narrow as its electrons' and holes', whose masses depend strongly on the functional, and whose real carriers often hop as small polarons."}}, "run_times": {"this_property": ["r²SCAN+rVV10 single point with band energies, 5 runs (72 atoms, 16 k-points): from 16 s (bands at 1 k-point) to 2.6 min (bands at 320 k-points) on 16 vCPUs, summing to 5.4 min.", "BoltzTraP2, band interpolation and Boltzmann transport (72 atoms, 8 bands, 280 irreducible k-points): 3 s on 4 vCPUs (AMD EPYC).", "Together these used 87 vCPU-minutes."]}}